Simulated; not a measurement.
{"formula": "Rb2CaP2O6", "space_group": "R-3m", "property": "band gap", "method": {"name": "HSE06, without phonons or spin–orbit coupling, but for the values that name the coupling", "program": "dft"}, "notes": ["Coordinates of k are in the reciprocal axes of the conventional cell."], "values": {"band_gap_eV": 6.39, "gap_type": "indirect", "valence_top_at": "zone-boundary point k = (0, 0, 1.5)", "conduction_bottom_at": "Γ", "least_direct_gap_eV": 7.18, "least_direct_gap_at": "Γ", "band_gap_with_spin_orbit_eV": 6.39}, "structure": {"cell": {"a": 5.883, "c": 17.136}, "sites": [["Rb", "6c", 0, 0, 0.2281], ["Ca", "3a", 0, 0, 0], ["P", "6c", 0, 0, 0.4362], ["O", "18h", 0.1445, 0.8555, 0.5889]], "relaxed_in": "r²SCAN", "starting_structure": "a calculated one from the Alexandria database"}, "ground_state": {"method": "r²SCAN", "program": "dft", "energy_above_hull_meV_per_atom": 0, "band_gap_eV": 5.55, "magnetic_order": "none"}, "notes_on_the_results": {"notes": ["Spin–orbit coupling doesn't change the gap in r²SCAN on this structure, and so is taken not to change HSE06's."], "on_the_method": {"known_error": "In our tests on 19 crystals other than halides to which it gave over 6 eV, HSE06 missed the measured gap, mostly an edge of absorption, by 0.65 eV on average, and was usually too narrow."}}, "run_times": {"this_property": ["HSE06 single point with band energies (11 atoms, 50 k-points, bands at 2 k-points): 13 s on 16 vCPUs (AMD EPYC).", "r²SCAN+SOC single point with band energies (11 atoms, 4×4×4 k-mesh, with a search for the band edges over many further k-points): 6 s on 16 vCPUs (AMD EPYC).", "Together these used 5.1 vCPU-minutes.", "Of these, the runs added for a study of the band edges with spin–orbit coupling (methods run: r²SCAN+SOC) used 96 vCPU-seconds.", "A calculation may also rest on runs that weren't added for it."]}}